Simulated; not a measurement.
{"material": "amorphous SiO₂/largely crystalline HfO₂ with an oxide layer of Y, at 3.6×10¹⁴ cations/cm²", "family": "thinner and thicker dipole layers between amorphous silica and largely crystalline hafnia", "design": {"dopant": "Y", "codopant": null, "share": 50, "cations": 4}, "added_cations_1e14_per_cm2": {"Y": 3.63}, "method": "Learned potentials made this structure. NEP89 quenched the two films, and PET-MAD relaxed them, and then, with every mass set to 25 u, melted the middle of the stack at 5000 K, held it at 3200 K for 4.5 ps, cooled it to 1400 K in 9 ps and then to 100 K, and relaxed it. r²SCAN at 500 eV (PAW, Γ point, dipole correction) then relaxed it for up to 12 steps, towards 0.12 eV/Å. Atoms tagged 0 stayed where the potentials put them, and those tagged 2 moved as one body. The undoped stacks' and crystalline oxides' values were calculated beforehand in the DFT code, with the same PAW files. A threshold shift is the vacuum step of a blank, which is the same stack with a layer of HfO₂, less this stack's. The blank's layer has as many cations as this one. What HSE06 adds to the blank is taken from a blank with eight. No cell was tested for whether bonds still join the silica to the hafnia.", "check_against_measurements": "At this dose the method failed its check. With La, Al and Y, mean shifts from the blank were 0.165 V off, where predicting no shift gives 0.166, though the three came out in the measured order. From the stack with no layer, which wasn't the check's zero, they were 0.05 V off. The measured values were interpolated or scaled from other doses, and the other elements and quantities are unchecked at this one. Measured with Y alone, in other stacks: −0.14 V for 0.1 nm of its oxide, and −0.22 V for 0.7 nm (Zheng et al., IEEE Transactions on Electron Devices, 2022).", "limits": "There is no silicon channel, gate metal or fixed charge, and the layer was put at the interface by hand. The potentials have no explicit long-range electrostatics. PET-MAD's energies favour large dipoles more than r²SCAN's do, so it probably exaggerates differences between layers. The slab's free faces can set its gap. The melt's height is fixed by an assumed volume for each oxide, which the added thickness mostly repeats.", "note": "This is one small glass. Its step scatters from glass to glass by 0.6 to 1.2 V, depending on the layer, so only the mean of many is a prediction. A state's shares are as the DFT code divides it among the atoms, and another division would give other shares.", "zero_of_the_shifts": "The blank only adds HfO₂ to HfO₂, which should shift nothing, yet its vacuum step lies 0.21 ± 0.05 V from that of the stack with no layer, for an unknown cause. So the zero of these shifts is unsure by about that much, and those from the blank were mostly more negative than the measured ones. This layer's mean shift is negative from the blank and positive from the stack with no layer, so the calculation doesn't show which way it moves a threshold.", "threshold_shift_of_all_cells_V": {"mean": -0.165, "standard_error": 0.071, "cells": 128, "mean_from_the_stack_with_no_layer": 0.048}, "r2SCAN": {"vacuum_step_hafnia_less_silica_eV": -1.32, "slab_gap_eV": 3.797, "highest_filled_state_shares": {"O": 0.95, "Si": 0.02, "Hf": 0.01, "Y": 0.02}, "lowest_empty_state_shares": {"O": 0.45, "Si": 0.0, "Hf": 0.54, "Y": 0.01}, "threshold_shift_V": 0.635, "largest_force_left_eV_per_angstrom": 0.091, "dopants": {"Y": {"effective_coordination_number": 5.6, "oxygen_bond_angstrom": 2.288, "share_of_its_oxygens_on_Si": 0.63, "share_of_its_oxygens_on_Hf": 0.53}}, "Si_O_Si_bridges": 42, "oxygens_on_one_Si": 12, "O_O_bonds": 0}, "structure_from_the_learned_potentials": {"cell_angstrom": [10.5, 10.5, 28.0], "elements": "O O O Si O Si Si Si O O O O O O Si O Si Si O O O O O O Si O Si O O Si Si Si O Si O O O Si Si O O O O O O O O Si O O O Si O Si O O O O O O Si O Si O Si O Si O Si O Si O O O O O O O Hf O O O O O O Hf Hf Hf O Hf O Hf O O Hf O O O O O O O O O O Hf O O Hf O O O O Hf O Hf Hf O O O O Hf O Hf O O Hf O O O Hf Hf O O Hf Hf Hf Hf O Hf Hf O O Hf O O O O Y O Y Y O Y", "tags": "1010001111111110011110001100010101011111001110111010111000000010011100001121121121221222111112221212112112221122111122222121122111112122222122211111111111", "positions_angstrom": [[4.417, 5.791, 10.516], [4.009, 0.845, 5.796], [1.683, 0.879, 11.969], [4.506, 9.771, 5.911], [3.148, 3.468, 6.264], [2.521, 4.906, 6.86], [3.14, 5.014, 9.826], [9.382, 2.903, 9.285], [7.591, 9.702, 12.214], [9.574, 5.833, 10.374], [9.434, 1.011, 11.773], [0.405, 7.431, 15.099], [1.759, 5.625, 10.364], [8.251, 4.91, 12.47], [4.816, 2.561, 12.449], [4.399, 2.02, 8.157], [7.486, 9.611, 6.103], [4.078, 2.15, 9.751], [3.536, 3.369, 12.912], [3.51, 0.676, 10.215], [9.898, 9.436, 13.755], [7.993, 0.663, 5.962], [10.472, 0.589, 6.346], [8.596, 8.468, 5.689], [7.306, 8.959, 10.82], [6.552, 7.552, 11.25], [9.773, 7.464, 6.244], [3.448, 8.718, 5.2], [9.188, 4.302, 8.374], [3.146, 0.216, 11.732], [3.411, 1.947, 6.859], [8.294, 4.978, 10.854], [0.634, 7.739, 5.355], [0.336, 1.76, 11.584], [2.069, 1.305, 7.517], [3.238, 9.169, 12.219], [0.356, 6.608, 12.463], [0.485, 9.037, 14.92], [0.488, 6.495, 10.898], [8.412, 3.335, 10.542], [2.666, 6.396, 6.152], [0.243, 10.16, 8.742], [8.67, 8.785, 9.939], [3.064, 3.394, 10.004], [7.985, 0.91, 14.19], [9.349, 5.873, 6.172], [6.167, 9.721, 9.902], [3.245, 8.597, 13.781], [0.626, 7.962, 10.194], [8.902, 1.745, 8.24], [5.249, 2.525, 10.853], [9.834, 4.478, 6.885], [6.949, 5.364, 10.05], [8.382, 9.949, 13.625], [0.267, 2.457, 10.049], [1.863, 9.152, 7.04], [10.144, 7.732, 7.821], [6.03, 9.548, 5.33], [9.42, 3.087, 6.08], [0.948, 4.583, 7.034], [9.185, 1.55, 6.64], [3.348, 5.159, 8.218], [5.834, 6.52, 10.186], [7.209, 9.273, 7.666], [2.166, 7.961, 5.926], [6.122, 2.648, 13.414], [10.12, 8.69, 9.169], [0.297, 2.856, 12.805], [1.078, 0.036, 7.402], [4.611, 9.432, 7.509], [5.838, 8.989, 8.464], [5.655, 7.423, 8.852], [8.723, 3.892, 15.216], [0.85, 4.711, 14.57], [1.603, 4.398, 22.747], [7.95, 5.076, 17.488], [5.853, 3.204, 16.798], [4.042, 0.888, 22.797], [6.963, 4.614, 15.797], [0.23, 4.227, 19.077], [1.638, 2.651, 20.791], [3.207, 4.329, 15.692], [1.602, 0.897, 22.744], [6.855, 7.892, 22.748], [0.46, 1.044, 19.186], [5.48, 4.392, 21.274], [0.232, 4.394, 21.272], [8.148, 6.141, 22.372], [5.702, 4.453, 19.106], [6.739, 2.682, 18.605], [3.886, 1.204, 15.496], [1.379, 6.044, 18.625], [5.728, 7.945, 19.209], [4.045, 4.39, 22.798], [5.479, 0.89, 21.275], [9.293, 0.893, 22.8], [2.401, 10.228, 17.829], [1.64, 9.642, 20.79], [2.857, 6.394, 17.305], [9.296, 4.392, 22.797], [0.886, 2.715, 16.825], [0.506, 7.87, 19.059], [9.611, 2.645, 20.982], [7.428, 9.066, 14.648], [0.324, 5.645, 16.974], [8.146, 9.64, 22.373], [9.616, 9.646, 20.984], [4.363, 2.64, 20.984], [6.941, 9.543, 18.527], [2.717, 4.464, 18.911], [6.89, 6.143, 20.788], [9.614, 6.143, 20.978], [7.348, 7.81, 17.34], [4.071, 4.455, 17.444], [3.61, 2.377, 18.036], [9.799, 3.878, 17.086], [8.145, 2.642, 22.375], [4.365, 9.639, 20.982], [6.891, 9.637, 20.791], [6.854, 4.394, 22.745], [1.604, 7.891, 22.741], [4.037, 0.551, 17.314], [1.641, 6.139, 20.785], [1.975, 6.055, 15.454], [7.172, 6.321, 14.797], [4.365, 6.14, 20.982], [0.229, 0.896, 21.274], [5.845, 0.871, 18.936], [5.511, 5.954, 16.864], [8.792, 9.917, 18.404], [0.361, 9.755, 18.248], [1.69, 2.604, 18.688], [9.296, 7.89, 22.794], [5.744, 9.865, 16.772], [0.232, 7.892, 21.269], [5.483, 7.89, 21.275], [2.896, 6.14, 22.37], [2.895, 2.642, 22.373], [4.045, 7.89, 22.798], [6.665, 6.286, 18.567], [2.896, 9.639, 22.372], [6.888, 2.641, 20.792], [6.852, 0.891, 22.745], [6.244, 7.91, 15.637], [2.009, 9.436, 14.472], [4.334, 0.919, 12.678], [3.046, 7.035, 14.079], [4.712, 8.918, 14.469], [5.697, 0.515, 14.518], [0.124, 9.764, 16.295], [8.458, 2.628, 12.899], [9.595, 5.911, 13.967], [8.516, 2.548, 17.972], [2.046, 2.888, 14.379]]}, "structure_after_r2SCAN": {"cell_angstrom": [10.5, 10.5, 28.0], "elements": "O O O Si O Si Si Si O O O O O O Si O Si Si O O O O O O Si O Si O O Si Si Si O Si O O O Si Si O O O O O O O O Si O O O Si O Si O O O O O O Si O Si O Si O Si O Si O Si O O O O O O O Hf O O O O O O Hf Hf Hf O Hf O Hf O O Hf O O O O O O O O O O Hf O O Hf O O O O Hf O Hf Hf O O O O Hf O Hf O O Hf O O O Hf Hf O O Hf Hf Hf Hf O Hf Hf O O Hf O O O O Y O Y Y O Y", "tags": "1010001111111110011110001100010101011111001110111010111000000010011100001121121121221222111112221212112112221122111122222121122111112122222122211111111111", "positions_angstrom": [[4.432, 5.781, 10.519], [4.009, 0.845, 5.796], [1.612, 0.896, 11.895], [4.506, 9.771, 5.911], [3.148, 3.468, 6.264], [2.521, 4.906, 6.86], [3.136, 5.031, 9.83], [9.364, 2.909, 9.277], [7.513, 9.773, 12.169], [9.606, 5.853, 10.314], [9.342, 1.09, 11.755], [0.302, 7.626, 14.998], [1.776, 5.655, 10.403], [8.208, 5.014, 12.391], [4.745, 2.682, 12.415], [4.399, 2.02, 8.157], [7.486, 9.611, 6.103], [4.067, 2.192, 9.733], [3.469, 3.51, 12.841], [3.501, 0.723, 10.18], [9.838, 9.604, 13.634], [7.993, 0.663, 5.962], [10.472, 0.589, 6.346], [8.596, 8.468, 5.689], [7.289, 8.98, 10.8], [6.548, 7.565, 11.243], [9.773, 7.464, 6.244], [3.448, 8.718, 5.2], [9.188, 4.302, 8.374], [3.099, 0.3, 11.684], [3.411, 1.947, 6.859], [8.305, 5.028, 10.779], [0.634, 7.739, 5.355], [0.27, 1.784, 11.562], [2.069, 1.305, 7.517], [3.214, 9.245, 12.12], [0.264, 6.721, 12.426], [0.414, 9.221, 14.8], [0.492, 6.538, 10.879], [8.398, 3.377, 10.523], [2.666, 6.396, 6.152], [0.243, 10.16, 8.742], [8.671, 8.783, 9.947], [3.026, 3.412, 9.984], [7.882, 1.035, 14.123], [9.349, 5.873, 6.172], [6.15, 9.737, 9.885], [3.176, 8.703, 13.677], [0.662, 7.987, 10.156], [8.902, 1.745, 8.24], [5.227, 2.602, 10.833], [9.834, 4.478, 6.885], [6.969, 5.404, 9.966], [8.309, 10.084, 13.555], [0.245, 2.478, 10.034], [1.863, 9.152, 7.04], [10.144, 7.732, 7.821], [6.03, 9.548, 5.33], [9.42, 3.087, 6.08], [0.948, 4.583, 7.034], [9.185, 1.55, 6.64], [3.348, 5.159, 8.218], [5.838, 6.527, 10.178], [7.209, 9.273, 7.666], [2.166, 7.961, 5.926], [6.029, 2.803, 13.41], [10.117, 8.696, 9.163], [0.247, 2.88, 12.778], [1.078, 0.036, 7.402], [4.611, 9.432, 7.509], [5.838, 8.989, 8.464], [5.655, 7.423, 8.852], [8.516, 4.061, 15.074], [0.667, 4.86, 14.453], [1.324, 4.646, 22.566], [7.71, 5.236, 17.328], [5.616, 3.411, 16.66], [3.763, 1.137, 22.615], [6.731, 4.767, 15.61], [-0.04, 4.449, 18.905], [1.359, 2.9, 20.609], [3.046, 4.527, 15.572], [1.323, 1.146, 22.562], [6.575, 8.141, 22.566], [0.182, 1.293, 19.015], [5.2, 4.64, 21.092], [-0.048, 4.643, 21.09], [7.868, 6.389, 22.19], [5.44, 4.695, 18.941], [6.517, 2.912, 18.44], [3.746, 1.383, 15.385], [1.108, 6.272, 18.437], [5.488, 8.164, 19.023], [3.765, 4.639, 22.616], [5.2, 1.138, 21.093], [9.013, 1.142, 22.618], [2.203, 10.513, 17.752], [1.361, 9.891, 20.608], [2.626, 6.623, 17.162], [9.016, 4.641, 22.616], [0.675, 2.923, 16.666], [0.243, 8.1, 18.886], [9.332, 2.894, 20.8], [7.382, 9.196, 14.6], [0.076, 5.843, 16.789], [7.867, 9.889, 22.191], [9.337, 9.894, 20.802], [4.084, 2.889, 20.802], [6.733, 9.764, 18.368], [2.444, 4.691, 18.75], [6.61, 6.392, 20.607], [9.335, 6.392, 20.797], [7.196, 8.002, 17.235], [3.854, 4.691, 17.339], [3.381, 2.617, 17.885], [9.572, 4.063, 16.93], [7.866, 2.891, 22.193], [4.085, 9.888, 20.8], [6.611, 9.886, 20.609], [6.575, 4.643, 22.563], [1.325, 8.14, 22.56], [3.857, 0.781, 17.214], [1.361, 6.388, 20.604], [1.811, 6.213, 15.299], [7.024, 6.479, 14.646], [4.085, 6.389, 20.8], [-0.051, 1.145, 21.092], [5.597, 1.108, 18.762], [5.325, 6.178, 16.687], [8.579, 10.135, 18.211], [0.152, 9.998, 18.106], [1.463, 2.818, 18.52], [9.017, 8.139, 22.612], [5.583, 10.089, 16.628], [-0.048, 8.14, 21.088], [5.203, 8.138, 21.093], [2.616, 6.388, 22.188], [2.615, 2.891, 22.191], [3.765, 8.138, 22.616], [6.468, 6.502, 18.407], [2.616, 9.888, 22.19], [6.609, 2.89, 20.61], [6.572, 1.14, 22.563], [6.125, 8.047, 15.509], [1.952, 9.565, 14.358], [4.251, 1.044, 12.644], [2.959, 7.144, 13.952], [4.632, 9.046, 14.363], [5.611, 0.65, 14.482], [0.035, 9.996, 16.143], [8.402, 2.755, 12.883], [9.427, 6.113, 13.912], [8.282, 2.73, 17.816], [1.937, 3.05, 14.299]]}, "run_times": ["melt and quench of 2 cells with the learned potential PET-MAD, 64 runs (154 atoms): 2,004 to 4,438 s each on 4 vCPUs (AMD EPYC, Intel Xeon).", "r²SCAN relaxation, 128 runs (154 atoms): 98 to 738 s each on 16 vCPUs (AMD EPYC, Intel Xeon).", "HSE06 single point, 4 runs (154 atoms): 364 to 607 s each on 16 vCPUs (AMD EPYC)."]}